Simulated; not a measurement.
{"formula": "La3Au4In7", "space_group": "C2/m", "property": "orbital make-up of the electronic states", "method": {"name": "r²SCAN, with Löwdin's projections of the states", "program": "our DFT code", "known_error": "In our tests on 61 crystals, our DFT code and VASP agreed within 0.05 eV on a centre and 1 point on a share nine times in ten, but another choice of orbitals often changes a share by 10 to 60% of itself, and typically moves a centre by 0.1 eV, or by 0.3 for an early metal's d and 0.7 for a metal's p."}, "notes": ["Our DFT code projects the states on free atoms' orbitals, made orthogonal by Löwdin's method, and our own script averages over energy, so counts and shares are approximate.", "A shell's centre is the mean energy of the middle 80% of its filled states, over all its element's atoms, and its marks are the means around their 10% and 90% points. Its count includes its share of the bonds, so a formally empty shell has one too.", "Energies are from the Fermi level, and states are counted down to −12 eV, or −17 for La 5d, In 5s and In 5p. A shell may have gaps between its marks, so its centre is a mean and needn't be a level. Weight in a distant band can pull a mark far out, and the centre too.", "Densities of states are of both spins, and are converged to about 5%, except beside narrow peaks and in dips. Those at the Fermi level are averaged over about 0.1 eV, so beside a steep edge they take in its tail.", "The rest of the states lies in shells that aren't named, such as most elements' outer s, or in no orbital, as between the atoms. Most metals' empty p shells aren't projected on, so their neighbours' counts and shares take in part of that weight.", "The d shell of La is wide enough to take in part of the neighbours' states, so its weight in the filled states and at the Fermi level can be too high.", "The f shell of La is empty in the free atom, so its count is mixed in from other states, and its weight in the filled states and at the Fermi level depends much on the projection.", "These states are calculated without spin–orbit coupling, which would split Au 5d and In 5p."], "values": {"filled_shells": {"La 5d": {"electrons_per_atom": 2.2, "centre_eV": -2.29, "lower_mark_eV": -6.4, "upper_mark_eV": -0.3}, "La 4f": {"electrons_per_atom": 0.2, "centre_eV": -1.69, "lower_mark_eV": -5.1, "upper_mark_eV": -0.2}, "Au 5d": {"electrons_per_atom": 9.5, "centre_eV": -4.99, "lower_mark_eV": -5.8, "upper_mark_eV": -4.0}, "In 5s": {"electrons_per_atom": 1.2, "centre_eV": -5.69, "lower_mark_eV": -8.4, "upper_mark_eV": -1.8}, "In 5p": {"electrons_per_atom": 2.1, "centre_eV": -2.91, "lower_mark_eV": -6.9, "upper_mark_eV": -0.5}}, "states_at_the_fermi_level_per_eV_per_atom": 0.37, "mean_states_per_eV_per_atom_in_ranges_from_the_fermi_level": {"−1.5 to 0 eV": 0.52, "−0.3 to 0 eV": 0.46, "0 to 0.3 eV": 0.39, "0 to 1.5 eV": 0.46}, "shares_at_the_fermi_level_percent": {"In 5p": 38, "La 5d": 37, "In 5s": 7, "Au 5d": 6, "La 4f": 5, "the rest": 9}, "states_at_the_fermi_level_per_eV_per_atom_of_its_element": {"La 5d": 0.63, "La 4f": 0.086, "Au 5d": 0.071, "In 5s": 0.05, "In 5p": 0.28}}, "structure": {"cell": {"a": 17.389, "b": 4.635, "c": 10.503, "beta": 126.32}, "sites": [["La", "2a", 0, 0, 0], ["La", "4i", 0.3121, 0, 0.3071], ["Au", "4i", 0.1292, 0, 0.8518], ["Au", "4i", 0.3475, 0, 0.7319], ["In", "2c", 0, 0, 0.5], ["In", "4i", 0.1616, 0, 0.4303], ["In", "4i", 0.3246, 0, 0.9671], ["In", "4i", 0.4972, 0, 0.7094]], "relaxed_in": "r²SCAN", "starting_structure": "a calculated one from the Alexandria database"}, "ground_state": {"method": "r²SCAN", "program": "our DFT code", "energy_above_hull_meV_per_atom": 0, "magnetic_order": "none"}, "notes_on_the_results": {"notes": ["Within 1.5 eV of the Fermi level the density of states, per eV and atom and averaged over about 0.1 eV, is highest (1.04) at the upper end of that range. Within 1.5 eV of the Fermi level it is lowest (0.37) at the Fermi level."]}, "run_times": {"this_property": ["Our DFT code, r²SCAN single point with density of states (14 atoms, 9×9×9 k-mesh, 16×16×16 k-mesh for the density of states): 4.7 min on 16 vCPUs (AMD EPYC)."]}}